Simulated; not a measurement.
{"formula": "CaFeTeO6", "space_group": "P312", "property": "lattice thermal conductivity", "of": {"temperature_K": 600}, "method": {"name": "the phonons' Boltzmann equation by relaxation times, with three-phonon and isotope scattering but none by spins, and wave-like tunnelling between branches, on forces from r²SCAN+U", "program": "The DFT code and phono3py 4.13, with our own scripts for the force constants", "known_error": "In our tests near 300 K, some in PBEsol, crystals that were too anharmonic for this method or had imaginary modes came out at 0.3 to 4 times the measured value."}, "notes": ["The crystal is taken as perfectly ordered, and any mixing of its elements on one kind of site, as in a solid solution, would usually lower the conductivity, and greatly if their masses differ widely.", "Wavevectors q are in the reciprocal axes of the conventional cell.", "The values leave out spin–orbit coupling.", "The remaining notes are on the crystal's structure and ground state.", "In our tests on oxides, the gap in r²SCAN with a U missed measured ones by 0.5 eV on average, and was about as often too wide as too narrow.", "r²SCAN+U can choose the wrong magnetic order, or give one to a crystal that really has none."], "caution": "Some of these results are doubtful; see the notes after them.", "structure": {"cell": {"a": 5.108, "c": 5.048}, "sites": [["Ca", "1a", 0, 0, 0], ["Fe", "1d", "1/3", "2/3", 0.5], ["Te", "1f", "2/3", "1/3", 0.5], ["O", "6l", 0.3739, 0.0032, 0.7125]], "relaxed_in": "r²SCAN+U (U = 2.5 eV on Fe)", "starting_structure": "a calculated one, made by putting other elements into a structure from the Materials Project or the Crystallography Open Database and relaxing it with the learned potential PET-OMat"}, "values": {"conductivity_W_per_m_K": null}, "ground_state": {"method": "r²SCAN+U", "program": "dft", "energy_above_hull_meV_per_atom": 33, "magnetic_order": "ferromagnetic", "kind_of_order_is_decided_in_this_method": false}, "notes_on_the_results": {"notes": ["The conductivity isn't settled, since the fitted force constants give imaginary phonons, among them one of 265i cm⁻¹ at q = (0, 0, 1/3) (in the Brillouin zone of P312), with 87% of its kinetic energy on O and 12% on Te. That may be the fit's error or a real instability.", "With the imaginary modes simply left out, phono3py gives 3.2 W/(m K) at 600 K, as a mean over directions, with principal values from 1.5 to 4.0. That is by relaxation times and tunnelling, and without four-phonon scattering. It may be far off, and counts as no value. In our test in DFT, five real crystals with modes of up to 110i cm⁻¹ came out at 0.3 to 1.9 times their measured conductivities.", "The forces are those of the ferromagnetic state that was calculated, at 0 K. Its spins or orbitals then have less symmetry than the crystal, so the fit averages the force constants over their domains, and misses the harmonic forces by 6.2%. Heat that the spins carry is left out, and so is their scattering of phonons. That scattering would lower the lattice's part, above all where the spins are disordered. In our test at 300 K, MnF₂, MnO and MnTe, and NiO and Fe₂O₃ with a U, came out at 0.7 to 1.4 times their measured conductivities, but Cr₂O₃ at 3.4 times.", "A separate calculation of its harmonic spectrum, by frozen waves, found no imaginary mode at its own wavevectors.", "The remaining notes are on the crystal's structure and ground state.", "The magnetic order is undecided, since the lowest states are too close to rank with confidence.", "A distortion to a lower symmetry strains the crystal by up to 2.7% and shifts atoms by up to 0.07 Å, which is averaged out in the structure that is given."]}, "run_times": {"this_property": ["Drawing of randomly displaced supercells: 2 s on 4 vCPUs (AMD EPYC).", "r²SCAN+U single point, 162 runs (spin-polarised): from 12 s (27 atoms, 16 k-points) to 71 s (45 atoms, 30 k-points) on 16 vCPUs, summing to 66 min.", "PBEsol+U single point, 10 runs (9 atoms, spin-polarised): from 8 s (48 k-points, light settings) to 34 s (384 k-points) on 4 vCPUs (AMD EPYC), summing to 2.8 min.", "PBEsol+U search for the lowest filling of the orbitals, 2 runs (9 atoms, 3×3×3 k-mesh, spin-polarised, light settings): 6 to 7 s each on 4 vCPUs (AMD EPYC).", "PBEsol+U relaxation (9 atoms, 180 k-points, spin-polarised, 9 steps): 22 s on 16 vCPUs (AMD EPYC).", "PBEsol+U single point with band energies (9 atoms, 360 k-points, bands at 297 k-points, spin-polarised): 23 s on 16 vCPUs (AMD EPYC).", "PBEsol+U single point with band energies (9 atoms, 360 k-points, bands at 10 k-points, spin-polarised): 26 s on 4 vCPUs (AMD EPYC).", "PBEsol+U DFPT permittivity and Born charges with their ground state (9 atoms, 360 k-points, further k-points of its own for the field's response, spin-polarised): 61 s on 16 vCPUs (AMD EPYC).", "phono3py, harmonic phonons, after a fit of force constants to given forces (9 atoms, 1,331 q-points): 79 s on 16 vCPUs (AMD EPYC).", "phono3py, phonon Boltzmann transport by relaxation times with three-phonon scattering, after a fit of force constants to given forces (9 atoms, 1,331 q-points): 4.9 min on 16 vCPUs (AMD EPYC).", "Together these used 20 vCPU-hours."]}}